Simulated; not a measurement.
{"property": "core-level binding energies and their shifts (XPS)", "surface": "bare Pt(111)", "species": "F2 (fluorine), after a reaction on the surface. It is split into 2 × F (bonded to the surface's Pt). Within the adsorbate 1 F–F bond opened.", "structure_from": "r²SCAN+rVV10 in our DFT code relaxed it, after a search with a learned potential. That search was for the whole adsorbate and met this product on the way, so other products may lie lower, and the barrier to it wasn't calculated. In that functional it lies at -4.14 eV from the clean slab and the free adsorbate.", "series": ["Core levels of the products of the adsorption of fluorinating gases on bare Pt(111), changing the gas", "Core levels of the products of the adsorption of F2 on the close-packed faces of bare metals, changing the metal"], "slab": "The slab was cut from the bulk crystal, with 4 atomic layers. The lowest 2 are held at the bulk's places. Here its cell has 64 Pt and 2 F in all, on 1.07 nm², which makes 0.94 of the added species per nm².", "definition": "A binding energy is the energy that takes one electron out of that atom's core shell, with the other electrons relaxed and the nuclei held, as in the main line of an X-ray photoelectron spectrum (XPS). It counts from the Fermi level. For a shift from a gas, the clean face's work function is added. A shift is this line less the other, so that a positive one is a higher binding energy. Its initial-state part is the change in the depth of the shell's Kohn–Sham level without a hole, and its final-state part is the rest, which is negative where the hole is better screened. Satellites, multiplets and vibrations are left out.", "method": "Plane-wave PAW DFT in VASP 6.6.1, in r²SCAN, RPBE and PBEsol, all on that one structure, with a cutoff of 450 eV, real-space projectors, Gaussian smearing of 0.15 eV, a Γ-centred 3×3 mesh, and the Coulomb kernel cut off across the vacuum. The PAW files are Pt and F. Each energy is the difference of two self-consistent total energies, with and without the hole (ΔSCF). The hole is spherical and has no spin, and the rest of the core is frozen. The runs have no spin. The electron goes to the Fermi level. Our own classical correction, for a charge and its mirror image with the calculated dipole, takes out the repulsion of the hole's periodic images. Charges are Bader's, from critic2, and count the hole's own. They're only a rough guide to a shift, since a hole makes its atom's basin swell, and the border between two atoms of one element moves easily. So a species' gain of Bader electrons overstates what the hole draws from the slab, most of all where its atom is bonded to the surface. A bond here is a distance within about 0.4 Å of the sum of two covalent radii.", "scale": "The calculation gives only differences, so each functional is made to match one measured line of each element, which no shift depends on: F 1s at 694.31 eV in HF gas (as given by Beach, 1985); Pt 4f7/2 at 71.07 eV from the Fermi level in platinum (as given by NIST Technical Note 1289).", "known_errors": "Our lab check was on faces of metals, clean and with atoms or small molecules. r²SCAN missed 19 measured shifts of the substrate's own top atoms by 0.07 eV on average, or 20% of their mean size (RPBE by 0.06 eV and PBEsol by 0.06 eV), and by 0.1 at most, and had the right sign in 15 of the 15 of 0.2 eV or more. It missed 34 binding energies by 0.20 eV on average, or 0.05% (RPBE by 0.26 eV and PBEsol by 0.27 eV), and by 0.7 at most. In a change of those from one species or surface to another it missed by 0.29 eV, or 23% of the changes' mean size. That met our own marks. It had no case like this one, with such a species on this sort of substrate, so these values' errors may be larger. On the molecules by which we chose the PAW files, r²SCAN's shifts differed on average from those of all-electron PySCF, whose whole core relaxes, by 0.03 eV for F (3%; 8 molecules; 0.01 eV in the final-state part alone) and 0.03 eV for Pt (2%; 3 molecules; 0.05 eV in the final-state part alone). In tests on Al, Cu or Ru, a line moved by 0.02 eV on average and 0.07 at most with the holes twice as far apart, at the same coverage (6 holes, in PBEsol); by 0.01 eV on average and 0.02 at most with a finer k-mesh (6 holes, in PBEsol); by 0.04 eV on average and 0.14 at most with a cutoff of 600 eV and exact projectors (6 holes, in r²SCAN). At the top of a tall species the holes' distance moved one by 0.11 eV. No thicker slab of a metal was tested. No shift of a surface species from a free molecule was checked against measurements, and such a one also has the error of the face's vacuum level. The lines are for this coverage, and include the field of the species in the other cells. In three PBEsol tests outside metals, a quarter of the coverage moved a line by 0.14 to 0.37 eV, or 14 to 27% of the species' change to the vacuum level. A line also depends on its structure: bonds 0.02 Å shorter moved one molecule's Hf 4f by 0.22 eV.", "substrate": {"about": "Its own lines are of a hole in a supercell of 64 atoms of the bulk crystal, at the slab's calculated lattice. The scales' crystals have lattices of their own, so even a pure metal's line can differ a little from the one that sets its scale.", "binding_energy_eV": {"Pt 4f7/2": {"r²SCAN": 71.06, "RPBE": 71.06, "PBEsol": 71.06}}, "clean_face's_work_function_eV": {"r²SCAN": 5.79, "RPBE": 5.53, "PBEsol": 5.84}, "work_function_with_the_species_in_r²SCAN_eV": 6.55}, "lines": [{"line": "F 1s", "atom": "F1", "which_is": "F, bonded to Pt of the surface", "atoms_like_it_with_itself": 2, "bond_lengths_ang": {"surface Pt": [1.94]}, "height_over_the_clean_face's_outermost_heavy_atom_ang": 2.0, "binding_energy_eV": {"r²SCAN": 681.26, "RPBE": 681.38, "PBEsol": 681.44}, "shifts": [{"from": "free F2's F bonded to F", "eV": {"r²SCAN": -9.7, "RPBE": -9.76, "PBEsol": -9.57}, "initial-state_part_in_r²SCAN_eV": -4.37, "final-state_part_in_r²SCAN_eV": -5.33}], "in_r²SCAN": {"bader_charge_without_and_with_the_hole_e": [-0.53, 0.01], "species'_gain_of_bader_electrons_with_the_hole": 0.48, "correction_for_the_hole's_images_already_included_eV": -0.02}}, {"line": "Pt 4f7/2", "atom": "Pt2", "which_is": "surface Pt bonded to 9 Pt, and to F of the species", "atoms_like_it_with_itself": 2, "bond_lengths_ang": {"Pt": "2.78 to 2.83", "species F": [1.94]}, "height_over_the_clean_face's_outermost_heavy_atom_ang": 0.1, "binding_energy_eV": {"r²SCAN": 71.53, "RPBE": 71.45, "PBEsol": 71.44}, "shifts": [{"from": "the substrate's own line", "eV": {"r²SCAN": 0.47, "RPBE": 0.39, "PBEsol": 0.38}, "initial-state_part_in_r²SCAN_eV": 0.36, "final-state_part_in_r²SCAN_eV": 0.11}], "in_r²SCAN": {"bader_charge_without_and_with_the_hole_e": [0.32, 0.3], "correction_for_the_hole's_images_already_included_eV": 0.0}}], "agreement_of_the_functionals": {"shifts_whose_sign_they_agree_on": 2, "shifts_whose_sign_they_disagree_on": 0, "their_mean_span": "0.14 eV, or 3% of the shifts' mean size"}, "clean_face's_top_atoms'_binding_energies_in_r²SCAN_eV": ["Pt bonded to 9 Pt, 0.0 Å deep: 70.72", "Pt bonded to 12 Pt, 2.3 Å deep: 71.01"], "structure": {"about": "In Å, with z along the outward normal. The atoms with lines are numbered, and the rest of the species and the slab's nearest atoms follow.", "cell_ang": [[11.102, 0.0, 0.0], [-5.551, 9.615, 0.0], [0.0, 0.0, 19.0]], "atoms": ["F1 0.00 0.00 0.00", "Pt2 -0.13 0.03 -1.93", "F -3.08 0.00 0.00", "Pt -2.95 0.03 -1.93", "Pt -1.54 0.81 -4.20", "Pt 2.65 0.02 -2.01", "Pt 1.25 2.45 -2.00", "Pt 1.23 0.82 -4.25", "Pt 1.25 -2.41 -2.01", "Pt -0.15 -1.57 -4.25", "Pt -1.54 2.47 -2.01", "Pt -1.54 -2.43 -2.01", "Pt 5.37 0.02 -2.01", "Pt -4.33 -2.41 -2.01", "Pt -4.33 2.45 -2.00"]}, "run_times": ["the ground state of a slab in VASP, in PBEsol and then RPBE and then r²SCAN (66 atoms): 1,642 s on 16 vCPUs (AMD EPYC).", "a core hole of a slab in VASP, in PBEsol and then RPBE and then r²SCAN, 2 runs (66 atoms): 1,459 to 1,881 s each on 16 vCPUs (AMD EPYC, Intel Xeon)."]}